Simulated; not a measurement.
{"formula": "CsRb2Ge2Br7", "space_group": "C2/m", "property": "refractive index and optical absorption", "method": {"name": "r²SCAN+rVV10 by independent particles, moved to HSE06's gap, without excitons, local fields, phonons or spin–orbit coupling", "program": "dft", "known_error": "In our tests on 54 crystals with direct gaps over 1.2 eV, it missed the refractive index measured below the gap by 3% on average, while Abbe numbers were about a quarter too high, and absorption near the edge was often only half the measured."}, "notes": ["The onsets share the error of HSE06's gap. In our tests on 31 oxides and halides of Zn, Cd, Ga, In, Ge, Sn or Sb, HSE06's gap was nearly always narrower than the measured one, by 0.55 eV on average.", "Coordinates of k are in the reciprocal axes of the conventional cell.", "The remaining notes are on the crystal's structure and ground state.", "The gap of a halide in r²SCAN+rVV10 is typically 25 to 35% too narrow, by our tests."], "caution": "Some of these results are doubtful; see the notes after them.", "structure": {"cell": {"a": 7.79, "b": 7.73, "c": 14.481, "beta": 105.14}, "sites": [["Cs", "2a", 0, 0, 0], ["Rb", "4i", 0.1745, 0, 0.3609], ["Ge", "4i", 0.3883, 0, 0.7967], ["Br", "2b", 0, 0.5, 0], ["Br", "4i", 0.2995, 0, 0.6021], ["Br", "8j", 0.1625, 0.2448, 0.8022]], "relaxed_in": "r²SCAN+rVV10", "starting_structure": "a calculated one from the Alexandria database"}, "values": {"refractive_index_at_long_wavelengths": 2.23, "electronic_permittivity": 4.97, "refractive_index_at_589_nm": 2.44, "refractive_index_at_589_nm_by_polarisation": {"perpendicular to the ab plane": 2.27, "along a": 2.52, "along b": 2.54}, "birefringence_at_long_wavelengths": 0.204, "birefringence_at_589_nm": 0.272, "abbe_number": null, "onset_of_direct_absorption_at_1_per_μm_eV": 1.61, "onset_above_band_gap_eV": 0.01, "onset_of_direct_absorption_at_10_per_μm_eV": 2.35, "direct_absorption_at_589_nm_per_μm": 6.0, "efficiency_of_an_ideal_solar_cell_0.5_μm_thick_by_direct_absorption_percent": 30.0}, "ground_state": {"method": "r²SCAN+rVV10", "program": "dft", "energy_above_hull_meV_per_atom": 15, "magnetic_order": "none"}, "notes_on_the_results": {"notes": ["Every transition is moved up by 0.36 eV, which makes the least direct gap 1.60 eV, as in HSE06. That is also its band gap.", "The transition across r²SCAN+rVV10's least direct gap, at the zone-boundary point k = (0, 1, 0), is allowed: its Kane energy 2|p|²/m is 3.73 eV, as a mean over polarisations. Another strong transition lies only 0.08 eV higher, and isn't counted.", "Some polarisation reaches 1 per μm at 1.60 eV, and at 2.50 eV all of them do, a spread of 0.89 eV. The first polarisation lies along a and the last perpendicular to the ab plane, 89° apart.", "Up to 9 eV, the mean ε₂, smoothed by 0.1 eV, has peaks of 3.9 at 3.0 eV, 4.4 at 3.8 eV, 3.9 at 4.8 eV and 3.7 at 8.3 eV.", "Light of 589 nm lies above the direct gap, so the index there is the real part of a complex one, which we haven't tested and which can change fast with the wavelength. The mean index rises by 0.0585 from 656 to 486 nm, for an Abbe number of 24.6, which doesn't count, since the crystal absorbs at or near those wavelengths.", "Sunlight (AM1.5G) offers 25.3 mA/cm² above the band gap of 1.60 eV, of which a film 500 nm thick on a mirror, with no reflection at its front, absorbs 25.0. With only the radiative loss of a perfect absorber with that gap, a film's efficiency would be 30.0%.", "Spin–orbit coupling, which is left out, narrows the band gap by 0.05 eV, and may move the onsets by as much."]}, "run_times": {"this_property": ["HSE06 single point with band energies (12 atoms, 48 k-points, bands at 1 k-point): 38 s on 32 vCPUs (Intel Xeon).", "r²SCAN+rVV10 single point with independent-particle optics (12 atoms, 48 k-points, 24-point k-mesh for the optics, 124 bands, k·p interpolation between the k-points): 1.8 min on 4 vCPUs (Intel Xeon).", "r²SCAN+rVV10 single point with independent-particle optics (12 atoms, 48 k-points, 1 k-point for the optics, 21 empty bands): 50 s on 4 vCPUs (Intel Xeon).", "Together these used 31 vCPU-minutes."]}}